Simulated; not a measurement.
{"formula": "CdGaAsS", "space_group": "R3m", "property": "point defect", "of": {"defect": "Ga vacancy"}, "method": {"name": "HSE06 supercell at one k-point, with the atoms held where r²SCAN left them after a search in PBEsol, and corrected for its size", "program": "VASP 6.6.1, with our DFT code for the band gap and the permittivities, and pydefect 0.10.1 for the correction"}, "notes": ["Charges from +3 to −3 were calculated, in a supercell of 48 atoms whose images lie 10.8 Å apart. There, at one mean-value k-point, away from Γ, VASP relaxed 44 defect structures with PBEsol, and then, with r²SCAN, the best at each charge that the defect held. A relaxation stops, often at its first step in the second functional, once it is predicted to gain under 4 meV more in the first or 8 meV in the second, and that gain is counted. One that runs out of steps may have up to 50 meV left. The size correction (after Kumagai and Oba) uses a static permittivity of 11.3 to 11.7 by axis."], "caution": "Some of these results are doubtful; see the notes after them.", "structure": {"cell": {"a": 4.05, "c": 20.212}, "sites": [["Cd", "3a", 0, 0, 0], ["Ga", "3a", 0, 0, 0.4996], ["As", "3a", 0, 0, 0.8709], ["S", "3a", 0, 0, 0.3844]], "relaxed_in": "r²SCAN", "starting_structure": "a calculated one, made by putting other elements into a structure from the Materials Project or the Crystallography Open Database and relaxing it with the learned potential PET-OMat"}, "values": {"host_band_gap_eV": 1.39, "stable_charges": null, "transition_levels": [{"charges": "+3/+1", "above_valence_band_eV": null, "below_conduction_band_eV": null}, {"charges": "+1/-2", "above_valence_band_eV": null, "below_conduction_band_eV": null}, {"charges": "-2/-3", "above_valence_band_eV": null, "below_conduction_band_eV": null}]}, "ground_state": {"method": "r²SCAN", "program": "our DFT code", "energy_above_hull_meV_per_atom": 12, "magnetic_order": "none"}, "notes_on_the_results": {"notes": ["VASP then ran HSE06 on seven of the defect's structures and on the perfect cell, with the atoms held. Those are the states that were stable in r²SCAN or might become so, and the hybrid hasn't tested any other charge. The valence-band top is the perfect cell's highest level, moved by r²SCAN's step from its k-point to the true top, and the gap of 1.4 eV is HSE06's by our DFT code.", "The study in r²SCAN has these doubts. A separate search, for the crystal's neutral vacancies, which our DFT code relaxed from a learned potential's guesses, found this defect lower, with a formation energy at the valence-band top of 3.21 eV at a charge of 0. So which charges are stable isn't settled, nor is any level or energy that this undercuts. The hybrid ran only on its structures, so a level beside a charge of +1, 0 and −2 isn't settled here either.", "As the Fermi level rises through the gap, the defect's charge seems to go from +3 to +1, then −2, then −3. (+3/+1) isn't settled, and came out 0.69 eV above the valence-band top and 0.70 eV below the conduction-band bottom. It takes more than one electron at once (negative U), and there the charge +2 lies 0.30 eV higher. (+1/−2) isn't settled, and came out 0.77 eV above the valence-band top and 0.62 eV below the conduction-band bottom. It takes more than one electron at once (negative U), and there the charge 0 lies 0.35 eV higher and −1 lies 0.10 eV higher. (−2/−3) isn't settled, and came out 1.32 eV above the valence-band top and 0.07 eV below the conduction-band bottom.", "Counting from the valence-band top, the study from r²SCAN's energies, in the same gap, has (+3/+1) at 0.52 eV; (+1/−2) at 0.63 eV; (−2/−3) at 1.26 eV. Not all of that study's levels are settled.", "At a charge of −3, its nearest S (at first 2.33 Å away) moves about 0.05 Å inwards, and its 3 nearest As (at first 2.46 Å away) move about 0.3 Å inwards. At a charge of −2, with one unpaired electron and 53% of the atoms' spin on one As, its nearest S (at first 2.33 Å away) moves about 0.1 Å inwards, and its 3 nearest As (at first 2.46 Å away) move by 0.1 to 0.4 Å inwards. At a charge of +1, one As atom nearby moves 2.3 Å, into the empty site, and then has 1 S at 2.32 Å and 2 As at 2.51 Å. At a charge of +3, one As atom nearby moves 2.3 Å, into the empty site, and then has 1 S at 2.30 Å and 2 As at 2.49 Å.", "At a charge of +3 at least one starting structure didn't settle, or rearranged the whole cell, and is left out. At a charge of −1 or above, the vacancy's holes can bond the anions around it in many ways. So further starting structures brought those anions together, or moved one towards the empty site. The most promising new structures, if any, were also relaxed in r²SCAN, and count where it finds them clearly lower. A still lower one isn't ruled out. That near the conduction-band bottom, and at so high a charge, (−2/−3) may not lie in the gap at all, given the error of the correction for the cell's size.", "At a charge of +1 and +3 it has in effect become As on Ga's site beside a vacancy of As. No barrier to that change was calculated, so a plain vacancy may persist, with other levels. Only the nearest neighbours are listed, so longer bonds may be left out.", "The remaining notes are on the crystal's structure and ground state.", "At its size, the gap in r²SCAN is typically 20 to 40% too narrow, by our tests, and can be under half the real one."], "on_the_method": {"known_error": "This sort of defect wasn't checked systematically, but donors' levels deeper than 0.1 eV were 0.3 eV from measured ones on average, and anion vacancies' 0.5 eV."}}, "run_times": {"this_property": ["Our DFT code, r²SCAN single point (4 atoms, 108 k-points): 4 s on 4 vCPUs (AMD EPYC 9R45).", "Our DFT code, HSE06 single point with band energies (4 atoms, 196 k-points, bands at 2 k-points): 58 s on 16 vCPUs (Intel Xeon).", "Our DFT code, r²SCAN single point with band energies (4 atoms, 196 k-points, bands at 4 k-points): 4 s on 4 vCPUs (AMD EPYC).", "Our DFT code, r²SCAN DFPT Γ-point phonons, permittivity and Born charges with their ground state (4 atoms, 256 k-points, further k-points of its own for the field's response): 25 s on 16 vCPUs (AMD EPYC).", "pydefect, finite-size charge corrections, 59 runs: 1 to 4 s each on 4 vCPUs, summing to 2.0 min.", "Its runs, timed or not, include those on the perfect crystal, and the semilocal search for the defect's structures."]}}